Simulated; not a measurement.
{"formula": "Ni6PdCu5", "space_group": "Immm", "property": "plasma frequency and Fermi velocity", "method": {"name": "r²SCAN", "program": "The DFT code and BoltzTraP2 26.3.1", "known_error": "In our tests on 28 metals, its plasma frequencies missed the measured ones by 13% in the median and were mostly too high, most of all in the magnets Fe and FeSn, at 1.7 and 2.6 times the measured."}, "notes": ["BoltzTraP2 interpolated the bands from 13883 irreducible k-points. The sums over the Fermi surface are at 300 K, without spin–orbit coupling. The plasma frequency is Drude's, unscreened. All electrons are taken to have one mean free path λ, which isn't calculated. Correlations that make electrons heavier are left out.", "These are the figures of the magnetic order that is given, and can change much with that order.", "The remaining notes are on the crystal's structure and ground state.", "r²SCAN can give a metal moments that are too large, or that the real one lacks, and can choose the wrong order."], "structure": {"cell": {"a": 3.528, "b": 7.181, "c": 10.652}, "sites": [["Ni", "4g", 0, 0.2562, 0], ["Ni", "8l", 0, 0.2474, 0.3314], ["Pd", "2b", 0, 0.5, 0.5], ["Cu", "2c", 0.5, 0.5, 0], ["Cu", "4i", 0, 0, 0.1713], ["Cu", "4j", 0.5, 0, 0.3335]], "relaxed_in": "r²SCAN", "starting_structure": "a calculated one from the Alexandria database"}, "values": {"plasma_frequency_eV": 5.23, "rms_fermi_velocity_1e5_m_per_s": 3.45, "resistivity_times_mean_free_path_1e-16_ohm_m2": 8.67, "lowest_plasma_frequency_eV": 5.01, "highest_plasma_frequency_eV": 5.35, "resistivity_times_mean_free_path_along_best_axis_1e-16_ohm_m2": 8.01, "resistivity_times_mean_free_path_along_worst_axis_1e-16_ohm_m2": 10.1, "spin_polarisation_of_current_percent": 57}, "ground_state": {"method": "r²SCAN", "program": "dft", "energy_above_hull_meV_per_atom": 104, "magnetic_order": "ferromagnetic"}, "notes_on_the_results": {"notes": ["The plasma frequency is 5.35 eV along a, 5.33 along c and 5.01 along b, with a root mean square of 5.23.", "The resistivity times λ is 8.01 × 10⁻¹⁶ Ω m² along a, 8.20 along c and 10.1 along b, with a harmonic mean of 8.67.", "The mean plasma frequency is 4.63 eV for the majority spin and 2.43 eV for the minority spin, which add in squares. In these sums the two spins have 0.18 and 0.81 states per eV and atom, with root-mean-square velocities of 7.25 and 1.77 × 10⁵ m/s. With one relaxation time, the current's spin polarisation is 57%, in favour of the majority spin."]}, "run_times": {"this_property": ["r²SCAN single point with band energies, 71 runs (12 atoms, 768 k-points, spin-polarised): from 31 s (bands at 331 k-points) to 2.4 min (bands at 282 k-points) on 16 vCPUs, summing to 75 min.", "BoltzTraP2, band interpolation and Boltzmann transport, 4 runs (12 atoms): from 24 s (21 bands, 98 irreducible k-points) to 41 s (22 bands, 1,642 irreducible k-points) on 4 vCPUs (AMD EPYC), summing to 2.0 min.", "BoltzTraP2, band interpolation and Boltzmann transport, 2 runs (12 atoms, 23 bands): 1.9 min (4,847 irreducible k-points) and 12 min (13,883 irreducible k-points) on 32 vCPUs (Intel Xeon).", "Together these used 28 vCPU-hours."]}}